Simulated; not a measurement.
{"formula": "La2Ni6B", "space_group": "R-3m", "property": "Bader charges", "method": {"name": "r²SCAN, with Bader's analysis of the density", "program": "our DFT code", "known_error": "In our tests on over 100 crystals, our DFT code's and VASP's mean charges of an element differed by 0.01 e in the median, and by about 0.3 e at most, in perchlorates, where our DFT code's match a calculation with all the electrons."}, "notes": ["A Bader charge is not an oxidation state: in a salt it's usually smaller, and in an alloy it also counts how the atoms share the space.", "Our own script averages the atoms' charges, and gives any maximum of the density on a bond between two like atoms of a non-metal or metalloid to those atoms.", "Electrons between the atoms, as in an electride, count as an atom's unless the density has a maximum there."], "values": {"mean_charges_e": {"La": 1.24, "Ni": -0.32, "B": -0.54}, "mean_basin_volumes_Å3": {"La": 18.2, "Ni": 13.5, "B": 9.6}}, "structure": {"cell": {"a": 5.461, "c": 14.768}, "sites": [["La", "6c", 0, 0, 0.2593], ["Ni", "18h", 0.1657, 0.8343, 0.5725], ["B", "3a", 0, 0, 0]], "relaxed_in": "r²SCAN", "starting_structure": "a calculated one from the Alexandria database"}, "ground_state": {"method": "r²SCAN", "program": "our DFT code", "energy_above_hull_meV_per_atom": 172, "magnetic_order": "none"}, "run_times": {"this_property": ["Our DFT code, r²SCAN single point with Bader charges (9 atoms, 9×9×9 k-mesh): 31 s on 4 vCPUs (AMD EPYC)."]}}